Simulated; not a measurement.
{"title": "Dissociative adsorption, on bare wurtzite ZnO(10-10): SiH₂Cl₂ dissociates at its bond to Cl", "sort": "dissociative adsorption", "process": "Steps of this sort occur in chemical vapour and atomic layer deposition. These molecules and this surface are one of many combinations that were calculated for comparison, and need not be a working process.", "equation": "SiH₂Cl₂ → SiH₂Cl* + Cl*", "notation": "A star marks what is bound to the surface.", "surface": "bare wurtzite ZnO(10-10)", "molecules": ["SiH₂Cl₂, dichlorosilane (DCS)"], "series": [{"series": "on several surfaces: SiH₂Cl₂ dissociates at its bond to Cl", "what_changes": "the surface", "here": "bare wurtzite ZnO(10-10)"}, {"series": "on bare wurtzite ZnO(10-10): SiH₂L₂ dissociates at its bond to L", "what_changes": "the ligand L", "here": "Cl"}, {"series": "on bare wurtzite ZnO(10-10): a precursor of Si dissociates at its bond to Cl", "what_changes": "the rest of the precursor", "here": "SiH₂Cl₂"}], "method": {"slab": "The slab was cut from the bulk crystal, with 4 bilayers, of which the lowest 2 are held. Its back is bare and relaxed. The cell has r²SCAN+rVV10's own lattice constants. For this record DFT relaxed all but the 64 held atoms of the slab's 128 (Zn₆₄O₆₄), in a periodic cell of 12.90 by 10.39 Å at 90° (1.34 nm²) that is 27.5 Å high. Any DFT that went into making the slab beforehand, as for its lattice constants, was done in our DFT code, another plane-wave PAW code.", "dft": "Plane-wave PAW DFT in VASP 6.6.1, with a cutoff of 500 eV, the Γ point alone, Gaussian smearing of 0.01 eV and a dipole correction. Each gas is one molecule in a box, at the same cutoff. The PAW datasets are VASP's Cl_h, H_GW, O_GW_new, Si and Zn_GW, whose projectors are applied in real space on slabs. Structures were converged on r²SCAN+rVV10's own forces, to 0.03 eV/Å unless a doubt says otherwise, by our optimiser, in which a learned potential only chooses the next point. Each energy is then a single point from a fresh start, with its total moment held at a whole number. Where a closed shell on a slab had orbitals that polarise easily, or a narrow gap, a start with opposed moments was tried too, and a triplet if that won, if the gap was narrow or, in r²SCAN+rVV10, if one atom had filled and empty levels close together. A molecule with a small gap was tried at other total moments. Other methods began from r²SCAN+rVV10's moments, and on a slab kept an open shell's total. The lowest state is given, and that search can miss a lower one. The values in HSE06-D3(BJ), rev-vdW-DF2 and RPBE are such single points on r²SCAN+rVV10's structures, and not those methods' own minima or saddles. RPBE has no dispersion term, so can put a state that dispersion binds, as it does a large adsorbed molecule, far too high. Short launches in RPBE start each run, seed its spins, and print the charges of r²SCAN+rVV10's orbitals, which they then hold still. Their energies and forces, of which VASP can warn, aren't used.", "search": "Paths were searched with the potential PET-MAD (PET-MAD-S 1.6, learned from r²SCAN without spin), with D3(BJ) added. From 8 choices of reacting atoms it relaxed 199 poses with the bonds half made, tried to climb from 20 of them to saddles, and drove the bonds from 20 other starts, and found 30 paths, repeats included. The choices were of these sorts: with the molecule's Si brought to an O atom bonded to three Zn, and its Cl to a Zn atom bonded to three O, across the bond between those; with the molecule's Si brought to an O atom bonded to three Zn, and its Cl to a Zn atom bonded to three O; with the molecule's Si brought to an O atom bonded to four Zn, and its Cl to a Zn atom bonded to three O, across the bond between those. A second learned potential made 136 further searches for saddles and relaxed 200 poses of the adsorbed gas. One of the lowest paths was then tried in DFT. A lower path, or another reaction altogether, may exist. Any barrier between the gas and the path's start wasn't searched for in DFT.", "zero_point_terms": "They are harmonic, from the vibrations of 11 atoms at and around the reacting bonds, with all the others held. Each is for r²SCAN+rVV10's own states, and needn't suit a method whose value is between others. DFT's are from central differences of 0.03 Å, which soften the turning of an X–H, so that a free H₂'s or HF's reads up to about 200i cm⁻¹. "}, "known_errors": ["This sort of step missed our check against measurements. Against 2 measured activation energies of water's and methanol's sticking on Si(001), with zero-point terms added, r²SCAN+rVV10 was off by 0.45 eV on average (123% of their mean size), and too low in each. On the same structures the error was 0.27 eV (74%) in HSE06-D3(BJ), 0.33 eV (92%) in rev-vdW-DF2, 0.15 eV (40%) in RPBE. An apparent activation energy of sticking is only a rough measure of the saddle's energy from the gas. No precursor was checked. These checks, and any counts of repeated searches, are from calculations in our DFT code, another code. On our DFT code's structures for 81 cases, VASP's barriers and energies differed from that code's by a mean 0.016 eV in r²SCAN+rVV10 (1.4% of their mean size), by 0.009 eV or less in HSE06-D3(BJ) and RPBE (under 1%), and by 0.031 eV in rev-vdW-DF2 (3%). In the 38 quickest of 64 cases that were repeated whole, r²SCAN+rVV10's values differed by a median 0.013 eV (1%). But three of those searches ended with another path or site, and had values up to fourfold, or 1.5 eV, apart.", "In 97 random steps of this kind, searched with one potential, a second search with twice the tries found a path more than 0.1 eV lower, or one with no barrier, in 16, where barriers averaged 0.9 eV. Three slower ones hadn't ended, and neither search can find a mechanism that wasn't among its routes.", "In our DFT code, a finer k-mesh moved barriers and reaction energies by under 0.01 eV on average (under 1%), and by 0.17 eV at most.", "Energies are electronic ones, extrapolated to no smearing, with no zero-point, thermal or entropy terms and no spin–orbit coupling. They hold for this slab and coverage, and the slab's size wasn't varied for this case."], "reacting_bonds": {"site_and_mechanism": "with the molecule's Si brought to an O atom bonded to three Zn, and its Cl to a Zn atom bonded to three O, across the bond between those", "bonds_to_form": ["Si129–O128", "Cl132–Zn120"], "bonds_to_break": ["Si129–Cl132"], "bonds_free_to_break_or_stay": ["O128–Zn120"]}, "outcome": "No barrier was found along this path. DFT followed it downhill to the reacted state. It starts 0.34 eV below the reactants apart, with the gas's nearest atom 3.4 Å from one of the surface's. The gas can also stop partly split, as the adsorbed complex, and the barrier from that is unknown.", "values": [{"quantity": "barrier from the path's start to its end", "definition": "No saddle was found, in r²SCAN+rVV10. The other methods didn't test that.", "eV": {"r²SCAN+rVV10": 0.0}}, {"quantity": "adsorption energy", "definition": "The energy of the adsorbed complex less that of the reactants apart. It's negative where the gas binds. The value includes a change of the surface's own, in which Zn118–O126 parted. Places near the reacting sites were searched, and DFT also began from the lowest pose of a separate search over the whole face. In that state Si129–Cl133 is already 26% longer than in the gas, so the molecule is partly split, and a whole one may bind far less.", "eV": {"r²SCAN+rVV10": -2.72, "HSE06-D3(BJ)": -2.89, "rev-vdW-DF2": -2.41, "RPBE": -1.56}, "agreement": "The slab's 3 methods with dispersion agree on the sign, and span 0.48 eV, or 18% of r²SCAN+rVV10's value. RPBE, without dispersion, has the same sign as r²SCAN+rVV10.", "zero_point_term_to_add_eV": {"r²SCAN+rVV10": 0.04}}, {"quantity": "reaction energy", "definition": "The energy of the path's end less that of the reactants apart. It's negative where the step releases energy. The product is the minimum in which this path ends, and may not be the lowest.", "eV": {"r²SCAN+rVV10": -2.5, "HSE06-D3(BJ)": -2.58, "rev-vdW-DF2": -2.19, "RPBE": -1.32}, "agreement": "The slab's 3 methods with dispersion agree on the sign, and span 0.39 eV, or 16% of r²SCAN+rVV10's value. RPBE, without dispersion, has the same sign as r²SCAN+rVV10.", "zero_point_term_to_add_eV": {"r²SCAN+rVV10": 0.03}}, {"quantity": "reaction energy to the lowest product found", "definition": "The same equation's energy, to the lowest product of a separate search over sites and conformers, which a learned potential proposed and DFT relaxed. No path to that product was calculated. This case's series take this value. Its route or site, before it relaxed: with the molecule's Si brought to an O atom bonded to three Zn, and its Cl to a Zn atom bonded to three O, across the bond between those. In it Zn120 is bonded to O106, O112, O128 and Cl132; O128 is bonded to Si129, Zn98, Zn104 and Zn120; Si129 is bonded to H131, H130, O128 and Cl133; Cl132 is bonded to Zn120 and Zn118.", "eV": {"r²SCAN+rVV10": -2.72, "HSE06-D3(BJ)": -2.81, "rev-vdW-DF2": -2.4, "RPBE": -1.43}, "agreement": "The slab's 3 methods with dispersion agree on the sign, and span 0.41 eV, or 15% of r²SCAN+rVV10's value. RPBE, without dispersion, has the same sign as r²SCAN+rVV10."}], "notes": ["HSE06-D3(BJ)'s exact exchange is on VASP's coarser grid (PRECFOCK = Fast). "], "states": {"about": "All of these are r²SCAN+rVV10's, unless a key names another method. An atom's number is its place in the cell, and a bonded neighbour is any atom within about 1.3 times the sum of the covalent radii, which at a saddle can be a mere contact. Energies count from the surface before the step, with any arriving gas far away. Stiff vibrations are the harmonic ones above 1300 cm⁻¹, of the atoms around the reacting bonds alone. A slab's gap and edges are those of the whole thin slab at its k-points, surface states and underside included, so they aren't the material's own. Where a molecule has no bound empty level, its LUMO is a state of its box. The dipole is the whole cell's, and is positive where its positive end is on top. Bader's charges are from VASP's smooth valence density, in basins that critic2 found, and in tests lay up to 0.23 e from those of our DFT code (about 6% of Si's, and 10% of H's). ", "in_order": [{"state": "the surface before the step", "is": "a minimum", "lengths_Å": {"O128–Zn120": 1.84}, "bonded_neighbours_Å": {"Zn120": "O128 1.84, O112 1.91, O106 1.91", "O128": "Zn120 1.84, Zn98 1.91, Zn104 1.91"}, "bader_charges_e": {"Zn120": 1.22, "O128": -1.21}, "gap_eV": {"r²SCAN+rVV10": 1.23, "HSE06-D3(BJ)": 2.51}, "band_edges_from_the_vacuum_eV": {"r²SCAN+rVV10": {"highest_filled": -5.91, "lowest_empty": -4.68}, "HSE06-D3(BJ)": {"highest_filled": -6.73, "lowest_empty": -4.22}}, "dipole_e_Å": -0.02}, {"state": "the arriving gas", "is": "a molecule of SiH₂Cl₂", "lengths_Å": {"Si129–Cl132": 2.04}, "stiff_vibrations_per_cm": [2263, 2276], "bonded_neighbours_Å": {"Si129": "H130 1.47, H131 1.47, Cl132 2.04, Cl133 2.04", "Cl132": "Si129 2.04"}, "bader_charges_e": {"Si129": 2.75, "Cl132": -0.75}, "homo_lumo_gap_eV": {"r²SCAN+rVV10": 7.39, "HSE06-D3(BJ)": 8.03}}, {"state": "the adsorbed complex", "is": "a minimum off the path, the lowest that was found with the gas whole, which may lie at another site", "energy_eV": -2.72, "lengths_Å": {"Si129–Cl132": 2.32, "Si129–O126": 1.63, "Cl133–Zn118": 2.19}, "stiff_vibrations_per_cm": [2285, 2324], "bonded_neighbours_Å": {"Zn118": "O112 1.96, O110 1.97, O125 2.10, Cl133 2.19", "O126": "Si129 1.63, Zn102 1.99, Zn104 1.99", "Si129": "H130 1.46, H131 1.46, O126 1.63, Cl132 2.32, Cl133 2.57", "Cl132": "Zn117 2.30, Si129 2.32", "Cl133": "Zn118 2.19, Si129 2.57"}, "bader_charges_e": {"Zn118": 1.26, "O126": -1.49, "Si129": 2.77, "Cl132": -0.69, "Cl133": -0.64, "sum over the atoms from the gas": 0.21}, "gap_eV": {"r²SCAN+rVV10": 1.28, "HSE06-D3(BJ)": 2.56}, "dipole_e_Å": -0.23, "other_bonds_since_the_reactants": "Zn117–Cl132, Zn118–O125, Zn118–Cl133 and O126–Si129 formed, and Zn118–O126 parted"}, {"state": "the path's start", "is": "no minimum, but the point from which DFT's free relaxation began, as the potential's search placed it", "energy_eV": -0.34, "lengths_Å": {"Si129–O128": 3.58, "Cl132–Zn120": 3.56, "Si129–Cl132": 2.05, "O128–Zn120": 1.85}}, {"state": "the path's end", "is": "a minimum", "energy_eV": -2.5, "lengths_Å": {"Si129–O128": 1.64, "Cl132–Zn120": 2.29, "Si129–Cl132": 3.42, "O128–Zn120": 2.15}, "stiff_vibrations_per_cm": [1978, 2310], "bonded_neighbours_Å": {"Zn120": "O106 1.93, O112 1.95, O128 2.15, Cl132 2.29", "O128": "Si129 1.64, Zn98 2.08, Zn104 2.12, Zn120 2.15", "Si129": "H130 1.47, H131 1.52, O128 1.64, Cl133 2.03", "Cl132": "Zn120 2.29, Zn118 2.46"}, "bader_charges_e": {"Zn120": 1.26, "O128": -1.49, "Si129": 2.84, "Cl132": -0.61, "sum over the atoms from the gas": 0.23}, "gap_eV": {"r²SCAN+rVV10": 1.27, "HSE06-D3(BJ)": 2.55}, "dipole_e_Å": -0.11, "other_bonds_since_the_reactants": "Zn118–Cl132 formed"}]}, "structures": {"about": "Positions in Å of the reacting groups and the atoms that hold them, with the vacuum along +z. The slab is periodic in its plane, so two bonded atoms may be printed a cell apart. The minima and saddles are r²SCAN+rVV10's.", "the path's start": "Zn98 12.90 10.37 14.53; Zn104 9.69 10.37 14.52; O106 12.90 7.15 14.39; O112 9.71 7.16 14.40; Zn118 8.08 7.96 15.00; Zn120 11.31 7.97 15.09; O128 11.29 9.80 15.41; Si129 11.07 9.98 18.98; H130 9.75 10.16 18.37; H131 12.10 10.91 18.48; Cl132 11.69 8.05 18.63; Cl133 10.90 10.25 20.99", "the path's end": "Zn98 12.99 10.38 14.40; Zn104 9.56 10.33 14.33; O106 12.83 7.22 14.49; O112 9.70 7.16 14.23; Zn118 8.21 7.83 15.35; Zn120 11.18 7.66 15.39; O128 11.28 9.81 15.45; Si129 11.15 10.53 16.92; H130 9.80 10.46 17.50; H131 11.49 12.00 16.72; Cl132 9.78 7.40 17.19; Cl133 12.56 9.83 18.20"}, "run_times": ["search for the step's paths with the learned potential PET-MAD and D3(BJ) (133 atoms): 4,633 s on 16 vCPUs (AMD EPYC).", "first guesses at the step's saddles with the learned potential PET-MAD and D3(BJ) (133 atoms): 496 s on 16 vCPUs (AMD EPYC).", "searches for saddles and their ends with a learned potential, and not DFT, 3 runs (133 atoms): 18 to 80 s each on one shared H100.", "turning groups about their bonds, with no energies: 2 s on 4 vCPUs (Intel Xeon).", "relaxations with a learned potential, and not DFT, 2 runs (133 atoms): 35 to 47 s each on one shared H100.", "checks of the proposed structures with the learned potential PET-MAD and D3(BJ), 2 runs (133 atoms): 16 to 320 s each on 8 vCPUs (AMD EPYC, Intel Xeon).", "r²SCAN+rVV10 relaxation in VASP, with the learned potential PET-MAD choosing the steps, 8 runs (128 to 133 atoms): 760 to 2,397 s each on 32 vCPUs (AMD EPYC, Intel Xeon).", "r²SCAN+rVV10 single point in VASP, after a rough start in RPBE, 10 runs (128 to 133 atoms): 570 to 1,593 s each on 32 vCPUs (AMD EPYC, Intel Xeon).", "r²SCAN+rVV10 relaxation of a molecule in VASP, with the learned potential PET-MAD choosing the steps (5 atoms): 144 s on 8 vCPUs (AMD EPYC).", "r²SCAN+rVV10 single point of a molecule in VASP, after a rough start in RPBE (5 atoms): 125 s on 8 vCPUs (AMD EPYC).", "r²SCAN+rVV10 search for saddles and their ends in VASP, with the learned potential PET-MAD choosing the steps (133 atoms): 5,377 s on 32 vCPUs (AMD EPYC).", "search for the lowest product with the learned potential PET-MAD and D3(BJ) (133 atoms): 320 s on 16 vCPUs (AMD EPYC).", "rev-vdW-DF2 single point in VASP, after a rough start in RPBE, 4 runs (128 to 133 atoms): 944 to 2,068 s each on 16 vCPUs (AMD EPYC, Intel Xeon).", "RPBE single point in VASP, after a rough start in RPBE, 4 runs (128 to 133 atoms): 532 to 863 s each on 16 vCPUs (AMD EPYC, Intel Xeon).", "HSE06-D3(BJ) single point in VASP, after a rough start in RPBE, 4 runs (128 to 133 atoms): 1,598 to 2,876 s each on 32 vCPUs (AMD EPYC).", "rev-vdW-DF2 single point of a molecule in VASP, after a rough start in RPBE (5 atoms): 38 s on 8 vCPUs (AMD EPYC).", "RPBE single point of a molecule in VASP, after a rough start in RPBE (5 atoms): 23 s on 8 vCPUs (AMD EPYC).", "HSE06-D3(BJ) single point of a molecule in VASP, after a rough start in RPBE (5 atoms): 33 s on 8 vCPUs (AMD EPYC).", "r²SCAN+rVV10 force constants by finite differences in VASP, 3 runs (128 to 133 atoms): 9,834 to 27,533 s each on 32 vCPUs (AMD EPYC, Intel Xeon).", "r²SCAN+rVV10 force constants by finite differences in VASP (5 atoms): 984 s on 8 vCPUs (Intel Xeon)."]}